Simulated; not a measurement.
{"material": "In₀.₃₁₂₅Al₀.₅Ga₀.₁₈₇₅N/In₀.₁₈₇₅Al₀.₅Ga₀.₃₁₂₅N on GaN(0001)", "family": "junctions of wurtzite nitrides and oxides", "design": {"substrate": "GaN", "face": "0001", "first": "In0.3125Al0.5Ga0.1875N", "second": "In0.1875Al0.5Ga0.3125N"}, "junction": "In₀.₃₁₂₅Al₀.₅Ga₀.₁₈₇₅N/In₀.₁₈₇₅Al₀.₅Ga₀.₃₁₂₅N on GaN(0001)", "substrate": "GaN", "face": "0001", "method": "VASP 6.6.1, with our DFT code for larger cells. Each layer is strained to the substrate's lattice and relaxed in r²SCAN+rVV10. Its band edges are HSE06's, plus the shift that spin–orbit coupling gives the valence edge in r²SCAN. A superlattice of the two, relaxed in r²SCAN, lines them up. An alloy's conduction edge is the centre of its lowest unfolded valley. For the first layer, our DFT code then relaxed the small cell and several random ones of 256 atoms in r²SCAN+rVV10, under the same strain, and calculated their levels in HSE06. The random cells' mean edges take the place of the small cell's. They are lined up with that cell by the mean potential at their atoms. The two programs' energies are matched at the small cell's highest filled and lowest empty levels, and our DFT code's unfolded weights are scaled to match VASP's in the small cell. The superlattice, the spin–orbit shift and the structures that are shown are the small cell's.", "check_against_measurements": {"summary": "Against ten measured wurtzite junctions, all with GaN or ZnO as one side, changes in the barrier for holes were worse than predicting none. That comes from ScAlN on GaN, which missed a second-hand value (Jin et al., 2020, as quoted by Lonergan et al., 2026) by 0.79 eV. Our DFT code gives the same barrier within 0.01, and the cause is unchecked. Scandium was left out of these rules after that was seen. The other nine missed by 0.07 on average, where their measured barriers average only 0.11 and none is over 0.25, so they miss the bar too. Of four barriers for electrons, two came out at about half the measured value, and one at over twice it. Larger barriers are unchecked, and the gaps weren't scored.", "properties": {"barrier for electrons": {"bar": "missed, with only four measured junctions against the six needed, which were 0.18 eV off on barriers that average 0.33", "least_change_taken_as_resolved": "0.35 eV"}, "barrier for holes": {"bar": "missed, with an error in a change of 0.25 eV, or 0.09 without one junction with scandium, where predicting no change has 0.17 and the bar is half of that", "least_change_taken_as_resolved": "0.35 eV"}}, "failed": {"barrier for holes, counting one junction with scandium, which was then left out of the family": "an error in a change of 0.25 eV, against a bar of 0.09 and 0.17 for predicting no change"}}, "limits": "The atoms are at rest and the interfaces abrupt. Each layer is taken as coherent and uniform, whether or not it could be grown so. This method's gaps are mostly too small, by up to about 0.3 eV in cubic III–V compounds, 0.5 in cubic II–VI ones and 0.9 in ZnO, so it can close a narrow gap that is really open. On this polar face the layers' polarisation gives them fields. The barriers are the steps at the interfaces, without those. In the first layer, the small cell lines indium up in a chain, which tends to lift and split its top valence levels. That is why the edges are from larger cells. The splitting and the structures that are shown, the superlattice's too, have the chain, and aren't the random alloy's. The random cells' standard errors are only from the scatter between them, and their edges aren't known to have converged with their size. In the first layer, the highest level of some random cells is a tail state with little of Γ's weight, and their band itself lies lower. The alloy of the second layer has only its small cell. An alloy's small cell can split its top valence bands without any strain, which lifts its valence edge. The small cell also mixes the valleys, so the conduction edge can lie 0.3 eV or more above the cell's lowest level, and is then uncertain by about 0.1. The line-up is the mean over two cuts of the alloy's cell, of which the first is shown. The check against measurements was made without the larger cells, so it doesn't test that step.", "definition": "A barrier is the step in energy that a carrier meets in passing from the first layer into the second, as the mean of the superlattice's two interfaces. For electrons it is the second layer's conduction edge less the first's, and for holes the first layer's valence edge less the second's.", "barriers_eV": {"HSE06": {"electrons": 0.427, "holes": 0.073}, "HSE06 with spin–orbit coupling": {"electrons": 0.427, "holes": 0.073}}, "alignment_as_calculated": "of type I, with both carriers in the first layer, though its smaller barrier is near enough to zero for the method's error to change the type", "fields_along_0001_in_the_superlattices_layers_MV_per_cm": [-3.0, 1.3], "first_layer": {"material": "In0.3125Al0.5Ga0.1875N", "cell": "one special quasirandom structure of 32 atoms, and 12 random cells of 256 for its edges", "unstrained_a_by_Vegards_law_A": 3.255, "mean_strain_in_plane_percent": -2.24, "strain_along_growth_axis_percent": 1.95, "mean_tensile_stress_in_plane_GPa": -8.1, "mean_bond_lengths_A": {"Al–N": 1.901, "Ga–N": 1.95, "In–N": 2.099}, "band_gap_eV": {"HSE06": 2.871, "HSE06 with spin–orbit coupling": 2.87}, "standard_errors_of_the_random_cells_mean_eV": {"valence_edge": 0.024, "conduction_edge": 0.014, "gap": 0.037}, "small_cells_HSE06_valleys_above_its_own_conduction_edge_eV": {"Γ": [0.0], "U": [2.1, 2.07, 2.09], "K": [2.74], "M": [3.08, 3.06, 3.01]}, "small_cells_r2SCAN_splitting_of_top_two_valence_bands_by_strain_and_its_low_symmetry_eV": 0.033, "small_cells_own_highest_level_above_the_valence_edge_eV": 0.245, "structure_before_relaxing": {"cell_A": [[6.364, 0.0, 0.0], [-3.182, 5.511, 0.0], [0.0, 0.0, 10.628]], "symbols": ["Al", "N", "Al", "N", "Ga", "N", "In", "N", "Al", "N", "Al", "N", "In", "N", "Ga", "N", "Al", "N", "Ga", "N", "Al", "N", "In", "N", "Al", "N", "In", "N", "Al", "N", "In", "N"], "positions_A": [[0.0, 1.837, 1.328], [0.0, 1.837, 3.321], [1.591, 0.919, 3.985], [1.591, 0.919, 0.664], [0.0, 1.837, 6.642], [0.0, 1.837, 8.635], [1.591, 0.919, 9.299], [1.591, 0.919, 5.978], [-1.591, 4.593, 1.328], [-1.591, 4.593, 3.321], [0.0, 3.674, 3.985], [0.0, 3.674, 0.664], [-1.591, 4.593, 6.642], [-1.591, 4.593, 8.635], [0.0, 3.674, 9.299], [0.0, 3.674, 5.978], [3.182, 1.837, 1.328], [3.182, 1.837, 3.321], [4.773, 0.919, 3.985], [4.773, 0.919, 0.664], [3.182, 1.837, 6.642], [3.182, 1.837, 8.635], [4.773, 0.919, 9.299], [4.773, 0.919, 5.978], [1.591, 4.593, 1.328], [1.591, 4.593, 3.321], [3.182, 3.674, 3.985], [3.182, 3.674, 0.664], [1.591, 4.593, 6.642], [1.591, 4.593, 8.635], [3.182, 3.674, 9.299], [3.182, 3.674, 5.978]]}, "structure_after_relaxing": {"cell_A": [[6.364, 0.0, 0.0], [-3.182, 5.511, 0.0], [0.0, 0.0, 10.688]], "symbols": ["Al", "N", "Al", "N", "Ga", "N", "In", "N", "Al", "N", "Al", "N", "In", "N", "Ga", "N", "Al", "N", "Ga", "N", "Al", "N", "In", "N", "Al", "N", "In", "N", "Al", "N", "In", "N"], "positions_A": [[0.003, 1.848, 1.438], [0.029, 1.861, 3.341], [1.605, 0.925, 3.944], [1.594, 0.929, 0.907], [0.019, 1.864, 6.555], [-0.005, 1.953, 8.515], [1.57, 0.961, 9.46], [1.624, 1.035, 5.836], [-1.552, 4.59, 1.41], [-1.455, 4.658, 3.3], [0.017, 3.681, 3.954], [0.02, 3.657, 0.73], [-1.545, 4.612, 6.686], [-1.518, 4.536, 8.785], [0.014, 3.655, 9.392], [0.127, 3.657, 5.83], [3.196, 1.815, 1.453], [3.168, 1.714, 3.304], [4.772, 0.907, 4.001], [4.786, 0.924, 0.851], [3.165, 1.828, 6.581], [3.155, 1.809, 8.43], [4.764, 0.92, 9.371], [4.746, 0.893, 5.988], [1.573, 4.598, 1.402], [1.463, 4.633, 3.259], [3.177, 3.685, 4.003], [3.185, 3.665, 0.921], [1.562, 4.578, 6.621], [1.466, 4.535, 8.511], [3.119, 3.633, 9.432], [3.068, 3.623, 6.109]]}}, "second_layer": {"material": "In0.1875Al0.5Ga0.3125N", "cell": "one special quasirandom structure of 32 atoms", "unstrained_a_by_Vegards_law_A": 3.209, "mean_strain_in_plane_percent": -0.84, "strain_along_growth_axis_percent": 0.8, "mean_tensile_stress_in_plane_GPa": -3.3, "mean_bond_lengths_A": {"Al–N": 1.904, "Ga–N": 1.951, "In–N": 2.094}, "band_gap_eV": {"HSE06": 3.371, "HSE06 with spin–orbit coupling": 3.369}, "HSE06_valleys_above_conduction_edge_eV": {"Γ": [0.0], "U": [1.97, 1.9, 1.91], "K": [2.52], "M": [2.86, 2.9, 2.83]}, "r2SCAN_splitting_of_top_two_valence_bands_by_strain_and_the_cells_low_symmetry_eV": 0.08, "structure_before_relaxing": {"cell_A": [[6.364, 0.0, 0.0], [-3.182, 5.511, 0.0], [0.0, 0.0, 10.403]], "symbols": ["Al", "N", "Ga", "N", "Al", "N", "Ga", "N", "Al", "N", "In", "N", "Al", "N", "Ga", "N", "Al", "N", "Al", "N", "Ga", "N", "In", "N", "Al", "N", "Al", "N", "In", "N", "Ga", "N"], "positions_A": [[0.0, 1.837, 1.3], [0.0, 1.837, 3.251], [1.591, 0.919, 3.901], [1.591, 0.919, 0.65], [0.0, 1.837, 6.502], [0.0, 1.837, 8.452], [1.591, 0.919, 9.102], [1.591, 0.919, 5.851], [-1.591, 4.593, 1.3], [-1.591, 4.593, 3.251], [0.0, 3.674, 3.901], [0.0, 3.674, 0.65], [-1.591, 4.593, 6.502], [-1.591, 4.593, 8.452], [0.0, 3.674, 9.102], [0.0, 3.674, 5.851], [3.182, 1.837, 1.3], [3.182, 1.837, 3.251], [4.773, 0.919, 3.901], [4.773, 0.919, 0.65], [3.182, 1.837, 6.502], [3.182, 1.837, 8.452], [4.773, 0.919, 9.102], [4.773, 0.919, 5.851], [1.591, 4.593, 1.3], [1.591, 4.593, 3.251], [3.182, 3.674, 3.901], [3.182, 3.674, 0.65], [1.591, 4.593, 6.502], [1.591, 4.593, 8.452], [3.182, 3.674, 9.102], [3.182, 3.674, 5.851]]}, "structure_after_relaxing": {"cell_A": [[6.364, 0.0, 0.0], [-3.182, 5.511, 0.0], [0.0, 0.0, 10.433]], "symbols": ["Al", "N", "Ga", "N", "Al", "N", "Ga", "N", "Al", "N", "In", "N", "Al", "N", "Ga", "N", "Al", "N", "Al", "N", "Ga", "N", "In", "N", "Al", "N", "Al", "N", "In", "N", "Ga", "N"], "positions_A": [[0.015, 1.816, 1.326], [-0.008, 1.712, 3.185], [1.581, 0.901, 3.899], [1.599, 0.923, 0.677], [0.003, 1.837, 6.496], [0.082, 1.878, 8.387], [1.587, 0.929, 9.116], [1.556, 0.888, 5.883], [-1.606, 4.601, 1.273], [-1.717, 4.639, 3.14], [-0.025, 3.674, 3.896], [-0.007, 3.658, 0.743], [-1.604, 4.588, 6.532], [-1.61, 4.589, 8.463], [-0.021, 3.649, 9.17], [-0.124, 3.615, 6.001], [3.165, 1.835, 1.362], [3.199, 1.854, 3.265], [4.79, 0.926, 3.835], [4.761, 0.922, 0.884], [3.19, 1.859, 6.426], [3.082, 1.902, 8.384], [4.755, 0.964, 9.207], [4.822, 1.049, 5.746], [1.607, 4.581, 1.33], [1.712, 4.65, 3.227], [3.203, 3.683, 3.843], [3.187, 3.649, 0.724], [1.631, 4.603, 6.528], [1.588, 4.491, 8.629], [3.187, 3.653, 9.189], [3.33, 3.661, 5.733]]}}, "superlattice_before_relaxing": {"cell_A": [[6.364, 0.0, 0.0], [-3.182, 5.511, 0.0], [0.0, 0.0, 31.682]], "symbols": ["Al", "N", "Al", "N", "Ga", "N", "In", "N", "Al", "N", "Al", "N", "In", "N", "Ga", "N", "Al", "N", "Ga", "N", "Al", "N", "In", "N", "Al", "N", "In", "N", "Al", "N", "In", "N", "Al", "N", "Al", "N", "Al", "N", "Al", "N", "Al", "N", "Ga", "N", "Al", "N", "In", "N", "Al", "N", "Ga", "N", "Al", "N", "Ga", "N", "Al", "N", "In", "N", "Al", "N", "Ga", "N", "Al", "N", "Al", "N", "Ga", "N", "In", "N", "Al", "N", "Al", "N", "In", "N", "Ga", "N", "Al", "N", "Ga", "N", "Al", "N", "In", "N", "Al", "N", "Al", "N", "Al", "N", "Al", "N"], "positions_A": [[0.003, 1.848, 1.438], [0.029, 1.861, 3.341], [1.605, 0.925, 3.944], [1.594, 0.929, 0.907], [0.019, 1.864, 6.555], [-0.005, 1.953, 8.515], [1.57, 0.961, 9.46], [1.624, 1.035, 5.836], [-1.552, 4.59, 1.41], [-1.455, 4.658, 3.3], [0.017, 3.681, 3.954], [0.02, 3.657, 0.73], [-1.545, 4.612, 6.686], [-1.518, 4.536, 8.785], [0.014, 3.655, 9.392], [0.127, 3.657, 5.83], [3.196, 1.815, 1.453], [3.168, 1.714, 3.304], [4.772, 0.907, 4.001], [4.786, 0.924, 0.851], [3.165, 1.828, 6.581], [3.155, 1.809, 8.43], [4.764, 0.92, 9.371], [4.746, 0.893, 5.988], [1.573, 4.598, 1.402], [1.463, 4.633, 3.259], [3.177, 3.685, 4.003], [3.185, 3.665, 0.921], [1.562, 4.578, 6.621], [1.466, 4.535, 8.511], [3.119, 3.633, 9.432], [3.068, 3.623, 6.109], [0.003, 1.848, 12.126], [0.029, 1.861, 14.029], [1.605, 0.925, 14.632], [1.594, 0.929, 11.595], [-1.552, 4.59, 12.098], [-1.455, 4.658, 13.988], [0.017, 3.681, 14.642], [0.02, 3.657, 11.418], [3.196, 1.815, 12.141], [3.168, 1.714, 13.992], [4.772, 0.907, 14.689], [4.786, 0.924, 11.539], [1.573, 4.598, 12.09], [1.463, 4.633, 13.947], [3.177, 3.685, 14.691], [3.185, 3.665, 11.609], [0.015, 1.816, 17.358], [-0.008, 1.712, 19.218], [1.581, 0.901, 19.931], [1.599, 0.923, 16.709], [0.003, 1.837, 22.528], [0.082, 1.878, 24.419], [1.587, 0.929, 25.149], [1.556, 0.888, 21.915], [-1.606, 4.601, 17.305], [-1.717, 4.639, 19.172], [-0.025, 3.674, 19.929], [-0.007, 3.658, 16.775], [-1.604, 4.588, 22.564], [-1.61, 4.589, 24.496], [-0.021, 3.649, 25.203], [-0.124, 3.615, 22.033], [3.165, 1.835, 17.394], [3.199, 1.854, 19.297], [4.79, 0.926, 19.867], [4.761, 0.922, 16.916], [3.19, 1.859, 22.458], [3.082, 1.902, 24.416], [4.755, 0.964, 25.239], [4.822, 1.049, 21.778], [1.607, 4.581, 17.362], [1.712, 4.65, 19.259], [3.203, 3.683, 19.875], [3.187, 3.649, 16.756], [1.631, 4.603, 22.56], [1.588, 4.491, 24.661], [3.187, 3.653, 25.221], [3.33, 3.661, 21.765], [0.015, 1.816, 27.791], [-0.008, 1.712, 29.651], [1.581, 0.901, 30.364], [1.599, 0.923, 27.142], [-1.606, 4.601, 27.738], [-1.717, 4.639, 29.605], [-0.025, 3.674, 30.362], [-0.007, 3.658, 27.208], [3.165, 1.835, 27.827], [3.199, 1.854, 29.731], [4.79, 0.926, 30.3], [4.761, 0.922, 27.349], [1.607, 4.581, 27.796], [1.712, 4.65, 29.692], [3.203, 3.683, 30.308], [3.187, 3.649, 27.189]]}, "superlattice_after_relaxing": {"cell_A": [[6.364, 0.0, 0.0], [-3.182, 5.511, 0.0], [0.0, 0.0, 31.682]], "symbols": ["Al", "N", "Al", "N", "Ga", "N", "In", "N", "Al", "N", "Al", "N", "In", "N", "Ga", "N", "Al", "N", "Ga", "N", "Al", "N", "In", "N", "Al", "N", "In", "N", "Al", "N", "In", "N", "Al", "N", "Al", "N", "Al", "N", "Al", "N", "Al", "N", "Ga", "N", "Al", "N", "In", "N", "Al", "N", "Ga", "N", "Al", "N", "Ga", "N", "Al", "N", "In", "N", "Al", "N", "Ga", "N", "Al", "N", "Al", "N", "Ga", "N", "In", "N", "Al", "N", "Al", "N", "In", "N", "Ga", "N", "Al", "N", "Ga", "N", "Al", "N", "In", "N", "Al", "N", "Al", "N", "Al", "N", "Al", "N"], "positions_A": [[-0.004, 1.817, 1.371], [0.031, 1.845, 3.287], [1.61, 0.934, 3.892], [1.586, 0.913, 0.742], [0.024, 1.873, 6.512], [-0.002, 1.953, 8.501], [1.572, 0.963, 9.462], [1.639, 1.048, 5.801], [-1.585, 4.606, 1.377], [-1.48, 4.671, 3.268], [0.021, 3.689, 3.865], [-0.001, 3.664, 0.895], [-1.535, 4.62, 6.652], [-1.514, 4.54, 8.77], [0.017, 3.657, 9.381], [0.133, 3.665, 5.775], [3.197, 1.82, 1.288], [3.164, 1.718, 3.18], [4.766, 0.916, 3.94], [4.789, 0.919, 0.662], [3.171, 1.836, 6.568], [3.161, 1.812, 8.431], [4.77, 0.921, 9.378], [4.744, 0.903, 5.952], [1.597, 4.615, 1.33], [1.491, 4.647, 3.202], [3.173, 3.667, 3.97], [3.194, 3.682, 0.709], [1.563, 4.585, 6.585], [1.471, 4.539, 8.498], [3.123, 3.64, 9.432], [3.074, 3.627, 6.086], [0.005, 1.846, 12.163], [0.036, 1.859, 14.094], [1.607, 0.901, 14.698], [1.589, 0.922, 11.616], [-1.553, 4.584, 12.124], [-1.453, 4.647, 14.026], [0.001, 3.68, 14.732], [0.018, 3.651, 11.441], [3.188, 1.808, 12.168], [3.154, 1.7, 14.03], [4.764, 0.901, 14.721], [4.785, 0.917, 11.575], [1.565, 4.587, 12.128], [1.452, 4.614, 14.009], [3.182, 3.67, 14.725], [3.181, 3.659, 11.636], [0.01, 1.814, 17.253], [-0.023, 1.71, 19.14], [1.577, 0.91, 19.899], [1.602, 0.913, 16.629], [0.004, 1.842, 22.549], [0.081, 1.879, 24.451], [1.588, 0.93, 25.193], [1.552, 0.897, 21.905], [-1.591, 4.61, 17.293], [-1.697, 4.644, 19.161], [-0.017, 3.659, 19.922], [0.006, 3.675, 16.676], [-1.607, 4.591, 22.563], [-1.611, 4.593, 24.515], [-0.023, 3.653, 25.243], [-0.122, 3.617, 22.034], [3.177, 1.813, 17.332], [3.211, 1.841, 19.253], [4.792, 0.932, 19.865], [4.766, 0.909, 16.7], [3.188, 1.865, 22.468], [3.083, 1.903, 24.442], [4.754, 0.966, 25.29], [4.827, 1.055, 21.782], [1.596, 4.603, 17.339], [1.7, 4.668, 19.237], [3.204, 3.686, 19.833], [3.178, 3.659, 16.852], [1.633, 4.606, 22.578], [1.587, 4.495, 24.689], [3.188, 3.656, 25.261], [3.325, 3.663, 21.746], [0.01, 1.814, 27.866], [-0.018, 1.707, 29.735], [1.581, 0.904, 30.449], [1.599, 0.921, 27.213], [-1.611, 4.595, 27.824], [-1.724, 4.624, 29.713], [-0.01, 3.669, 30.456], [-0.01, 3.658, 27.269], [3.17, 1.838, 27.905], [3.209, 1.859, 29.827], [4.791, 0.904, 30.408], [4.759, 0.92, 27.407], [1.609, 4.579, 27.863], [1.716, 4.643, 29.759], [3.184, 3.685, 30.445], [3.188, 3.648, 27.244]]}, "run_times": ["r²SCAN+rVV10 relaxation of the 32-atom cell in our DFT code (32 atoms): 72 s on 16 vCPUs (Intel Xeon).", "HSE06 levels of the 32-atom cell in our DFT code (32 atoms): 47 s on 16 vCPUs (Intel Xeon).", "r²SCAN+rVV10 relaxation of a random cell of 256 atoms in our DFT code, 12 runs (256 atoms): 163 to 408 s each on 32 vCPUs (AMD EPYC, Intel Xeon).", "HSE06 levels of a random cell of 256 atoms in our DFT code, 6 runs (256 atoms): 115 to 274 s each on 32 vCPUs (AMD EPYC, Intel Xeon).", "HSE06 levels of a random cell of 256 atoms in our DFT code, 6 runs (256 atoms): 16 to 19 s each on one H100."]}